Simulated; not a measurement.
{"formula": "HfAg", "space_group": "P4/nmm", "property": "relaxed structure and ground state", "method": {"name": "vdW-DF3-opt2", "program": "VASP 6.6.1", "in_general": "The crystal is relaxed with density functional theory in VASP, a plane-wave PAW code, using vdW-DF3-opt2, a nonlocal van der Waals functional, with spin. DFT starts from a learned potential's guess (PET-MAD or PET-OMat) where that lies near the starting structure, and from the starting structure too where the guess goes far. A few collinear magnetic orders are tried wherever a moment survives, and the relaxation keeps the starting symmetry unless such an order lowers it. All this is at 0 K, for perfectly ordered crystals, without zero-point energy, spin–orbit coupling or a Hubbard U. VASP gives the energies, forces and stresses, and our own optimiser moves the atoms and the cell, with the stress corrected for the finite cutoff."}, "structure": {"origin_choice": 2, "cell": {"a": 3.412, "c": 6.564}, "sites": [["Hf", "2c", 0.25, 0.25, 0.1408], ["Ag", "2c", 0.25, 0.25, 0.6161]], "relaxed_in": "vdW-DF3-opt2", "starting_structure": "a calculated one from the Materials Project", "before_relaxation": {"space_group": "P4/nmm", "origin_choice": 2, "cell": {"a": 3.422, "c": 6.572}, "sites": [["Hf", "2c", 0.25, 0.25, 0.1415], ["Ag", "2c", 0.25, 0.25, 0.6159]]}}, "values": {"volume_Å3_per_atom": 19.1, "density_g_per_cm3": 12.45, "formation_energy_eV_per_atom": -0.142, "band_gap_eV": 0.0, "magnetic_order": "none"}, "notes_on_the_results": {"notes": ["Relaxed HfAg: space group P4/nmm, 4 atoms in the primitive cell, 19.10 Å³ per atom, 12.45 g/cm³", "Neighbours: Hf has 6 Ag (4 at 2.89, 1 at 3.12 and 1 at 3.44 Å) and 8 Hf (4 at 3.04 and 4 at 3.41 Å). Ag has 4 Ag at 2.85 Å and 6 Hf (4 at 2.89, 1 at 3.12 and 1 at 3.44 Å) [4 more Ag at 3.41 Å].", "Formation energy: −0.142 eV per atom, from hcp Hf (space group P6_3/mmc) and fcc Ag (space group Fm-3m).", "Magnetism: no moments. No lower state came from starting with parallel or opposed spins.", "Band gap (vdW-DF3-opt2): none, so it is a metal. The density of states at the Fermi level, averaged over about 0.1 eV, is 0.53 per eV per atom."]}, "run_times": {"this_calculation": ["VASP, vdW-DF3-opt2 single point, 10 runs (light settings): from 23 s (4 atoms, 300 k-points) to 2.0 min (8 atoms, 150 k-points, spin-polarised) on 16 vCPUs, summing to 9.4 min.", "The learned potential PET-OMat, finite-difference Hessian to precondition DFT's relaxation, 2 runs (4 atoms): 8 to 12 s each on 4 vCPUs.", "VASP, vdW-DF3-opt2 relaxation, 2 runs (4 atoms): 75 s (294 k-points, 4 steps) and 3.4 min (1,440 k-points, 3 steps) on 16 vCPUs.", "VASP, vdW-DF3-opt2 single point with band energies (4 atoms, 576 k-points, bands at 158 k-points): 70 s on 16 vCPUs (AMD EPYC).", "Together these used 4.1 vCPU-hours."]}}